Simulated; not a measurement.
{"formula": "KBaYSi2O7", "space_group": "P2_1/c", "property": "point defect", "of": {"defect": "Ba on K's site"}, "method": {"name": "HSE06 supercell at one k-point, with the atoms held where r²SCAN left them after a search in PBEsol, and corrected for its size", "program": "VASP 6.6.1, with our DFT code for the band gap and the permittivities, and pydefect 0.10.1 for the correction"}, "notes": ["Charges from +1 to −1 were calculated, in a supercell of 96 atoms whose images lie 11.3 Å apart. There, at one mean-value k-point, away from Γ, VASP relaxed twelve defect structures with PBEsol, and then, with r²SCAN, the best at each charge that the defect held. A relaxation stops, often at its first step in the second functional, once it is predicted to gain under 4 meV more in the first or 8 meV in the second, and that gain is counted. One that runs out of steps may have up to 50 meV left. The size correction (after Kumagai and Oba) uses a static permittivity of 9.0 to 11.9 by axis.", "Only the nearest neighbours are listed, so longer bonds may be left out.", "The remaining notes are on the crystal's structure and ground state.", "The gap in r²SCAN is typically 20 to 30% too narrow, by our tests."], "caution": "Some of these results are doubtful; see the notes after them.", "structure": {"cell": {"a": 9.78, "b": 5.729, "c": 14.237, "beta": 117.01}, "sites": [["K", "4e", 0.0041, 0.2347, 0.1351], ["Ba", "4e", 0.4648, 0.2309, 0.328], ["Y", "4e", 0.2612, 0.2406, 0.5218], ["Si", "4e", 0.171, 0.7447, 0.1464], ["Si", "4e", 0.3265, 0.7287, 0.3786], ["O", "4e", 0.0088, 0.2404, 0.4361], ["O", "4e", 0.1777, 0.7029, 0.7638], ["O", "4e", 0.2577, 0.0013, 0.6513], ["O", "4e", 0.2639, 0.5395, 0.6271], ["O", "4e", 0.2998, 0.0347, 0.9083], ["O", "4e", 0.3239, 0.5807, 0.9612], ["O", "4e", 0.4798, 0.7431, 0.3613]], "relaxed_in": "r²SCAN", "starting_structure": "a measured one from the Crystallography Open Database"}, "values": {"host_band_gap_eV": 6.49, "stable_charges": [1, 0], "further_charges_may_be_stable": true, "transition_levels": [{"charges": "+1/0", "above_valence_band_eV": null, "below_conduction_band_eV": null}]}, "ground_state": {"method": "r²SCAN", "program": "our DFT code", "energy_above_hull_meV_per_atom": 0, "magnetic_order": "none"}, "notes_on_the_results": {"notes": ["VASP then ran HSE06 on three of the defect's structures and on the perfect cell, with the atoms held. Those are the states that were stable in r²SCAN or might become so, and the hybrid hasn't tested any other charge. The valence-band top is the perfect cell's highest level, moved by r²SCAN's step from its k-point to the true top, and the gap of 6.5 eV is HSE06's by our DFT code.", "As the Fermi level rises through the gap, the defect's charge goes from +1 to 0. (+1/0) isn't settled: at a charge of 0, the study in r²SCAN, with self-interaction taken out, traps its electron, and the hybrid binds it less than that study does, and by under 0.6 eV if at all, on a structure from that study. It isn't known whether the defect can turn negative.", "Counting from the valence-band top, the study from r²SCAN's energies, in the same gap, has (+1/0) at 5.69 eV. That study's energy at a charge of 0 isn't plain r²SCAN's, whose self-interaction tends to spread a carrier. The trapped electron's energy is taken from its orbital, as calculated in the same structure without that carrier.", "At a charge of +1, it has 9 O at 2.78 to 3.10 Å and 3 Si at 3.16 to 3.31 Å, where K had 9 O at 2.77 to 3.15 Å and 3 Si at 3.15 to 3.32 Å.", "With self-interaction taken out, the study in r²SCAN traps an electron 0.80 eV from the conduction-band bottom, at a charge of 0. Methods can differ by half an eV or more on such a carrier, even on one structure.", "At a charge of −1 the extra electrons spread widely from each of the search's usual starting structures that settled in PBEsol, whose conduction band lies too low. So four distorted starting structures were relaxed again at a k-point where that band lies 0.51 eV higher. The lowest structure that kept those electrons localised was relaxed in r²SCAN at the usual k-point, and kept them there too.", "These further numbers aren't settled. A state at a charge of 0 isn't counted, since a carrier is bound less than in r²SCAN with its self-interaction taken out. If it is counted, then by HSE06's own states, at +1 and 0, (+1/0) lies 0.39 eV below the conduction-band bottom.", "No starting structure put a second electron into the first one's distortion, so a state with two may lie lower than any here, which would deepen its level or add one.", "HSE06 often makes so wide a gap too narrow, by a few tenths of an eV or, in the widest, by over 2 eV, so levels may lie further from one edge or both than is given, and one just inside the true gap may be missed."], "on_the_method": {"known_error": "This sort of defect wasn't checked systematically, but donors' levels deeper than 0.1 eV were 0.3 eV from measured ones on average, and anion vacancies' 0.5 eV."}}, "run_times": {"this_property": ["Our DFT code, r²SCAN single point (48 atoms, 18 k-points): 10 s on 16 vCPUs (AMD EPYC).", "Our DFT code, HSE06 single point (48 atoms, 8 k-points): 2.5 min on 32 vCPUs (AMD EPYC).", "Our DFT code, r²SCAN single point with band energies (48 atoms, 30 k-points, bands at 4 k-points): 16 s on 16 vCPUs (AMD EPYC).", "Our DFT code, r²SCAN DFPT Γ-point phonons, permittivity and Born charges with their ground state (48 atoms, 18 k-points, further k-points of its own for the field's response): 2.6 min on 16 vCPUs (AMD EPYC).", "pydefect, finite-size charge corrections, 19 runs: 2 to 6 s each on 4 vCPUs, summing to 56 s.", "Its runs, timed or not, include those on the perfect crystal, and the semilocal search for the defect's structures."]}}